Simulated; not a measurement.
{"formula": "RbGeSbO5", "space_group": "Pna2_1", "property": "Bader charges", "method": {"name": "r²SCAN, with Bader's analysis of the density", "program": "our DFT code", "known_error": "In our tests on over 100 crystals, our DFT code's and VASP's mean charges of an element differed by 0.01 e in the median, and by about 0.3 e at most, in perchlorates, where our DFT code's match a calculation with all the electrons."}, "notes": ["A Bader charge is not an oxidation state: in a salt it's usually smaller, and in an alloy it also counts how the atoms share the space.", "Our own script averages the atoms' charges, and gives any maximum of the density on a bond between two like atoms of a non-metal or metalloid to those atoms.", "The values leave out spin–orbit coupling.", "The remaining notes are on the crystal's structure and ground state.", "The gap in r²SCAN is typically 20 to 30% too narrow, by our tests."], "values": {"mean_charges_e": {"Rb": 0.89, "Ge": 2.49, "Sb": 3.14, "O": -1.3}, "mean_basin_volumes_Å3": {"Rb": 26.1, "Ge": 7.8, "Sb": 8.8, "O": 15.7}}, "structure": {"cell": {"a": 13.428, "b": 6.727, "c": 10.818}, "sites": [["Rb", "4a", 0.1102, 0.1962, 0], ["Rb", "4a", 0.1139, 0.7774, 0.2443], ["Ge", "4a", 0.0006, 0.3198, 0.3159], ["Ge", "4a", 0.1807, 0.0087, 0.5648], ["Sb", "4a", 0.119, 0.5053, 0.5638], ["Sb", "4a", 0.2465, 0.7556, 0.817], ["O", "4a", 0.0084, 0.5394, 0.6803], ["O", "4a", 0.014, 0.4918, 0.4351], ["O", "4a", 0.103, 0.8346, 0.8353], ["O", "4a", 0.1045, 0.213, 0.5971], ["O", "4a", 0.1095, 0.8001, 0.5258], ["O", "4a", 0.109, 0.1772, 0.2994], ["O", "4a", 0.2211, 0.5475, 0.6907], ["O", "4a", 0.2224, 0.4662, 0.4381], ["O", "4a", 0.233, 0.5513, 0.945], ["O", "4a", 0.2372, 0.4567, 0.1869]], "relaxed_in": "r²SCAN", "starting_structure": "a measured one from the Crystallography Open Database"}, "ground_state": {"method": "r²SCAN", "program": "our DFT code", "energy_above_hull_meV_per_atom": 0, "magnetic_order": "none"}, "run_times": {"this_property": ["Our DFT code, r²SCAN single point with Bader charges (64 atoms, 54 k-points): 1.8 min on 16 vCPUs (Intel Xeon)."]}}